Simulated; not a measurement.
{"material": "amorphous Al₀.₈Ta₀.₂O₁.₇ on Ge", "family": "amorphous insulators on silicon, germanium and other cubic channels", "design": {"channel": "Ge", "host": "Al", "guest": "Ta", "share": 0.2, "nitrogen": 0}, "what": "one cell of amorphous Al₀.₈Ta₀.₂O₁.₇", "formula": "Al35Ta9O75", "method": "Quenched from the melt with the learned potential PET-MAD, which also gave the vibrations, and relaxed with its cell in r²SCAN (our DFT code). The gap with vibrations is from one snapshot, so its difference from the gap at rest is noisy. A gap is at Γ. It passes over one filled level for every 20 anions, and up to as many empty ones that are spread over fewer than ten atoms. The number of empty levels that are passed over is 2 in r²SCAN, 3 in HSE06, and in dielectric-dependent PBE0 3 at rest and 1 in the snapshot. So those four gaps may not all end on the same level. With 1 empty level passed over in each, and the same filled ones, the gaps would be 4.02, 5.15, 6.76 and 6.84 eV. Our DFT code is version 0.2.0, and VASP is version 6.6.1, in our patched build r10. PET-MAD gives forces in two ways, as the gradient of its energy and by a quicker direct prediction, which needn't agree with it. This cell was quenched with the gradient, and the glasses in the method's own check against measurements with the direct forces. The optical permittivity is from r²SCAN in VASP.", "check_against_measurements": {"summary": "This method failed its check, against internal photoemission from one group on 12 channels and photoemission from seven groups on silicon. Between channels, a change in the insulator's conduction edge over the channel's valence edge was 0.68 eV off (root mean square), where 0.5 was allowed and predicting no change gives 0.70. A change of insulator was 0.69 eV off for electrons, against 0.64, and 0.87 for holes, against 0.92. Without silica, both were about twice as far off as predicting no change. Against internal photoemission, the conduction edges of insulators other than silica lay 0.5 eV too low on silicon, on average, and 0.5 eV too high on germanium. Barriers for holes were 0.7 eV too high on average, and Al₂O₃'s and HfO₂'s on silicon 0.9 to 2.3 eV too high. Nine of the alloy channels weren't compared, SiGe among them. The channel's gap, which the barrier for electrons subtracts, is unchecked, as are the density, the permittivity and the bonds.", "properties": {}}, "caveats": ["By our own rule, a cell is partly crystallised if its cations' strongest Bragg peak is over half a perfect crystal's. Glassy ones have 0.15 to 0.4 of it, and some lie between.", "The hybrid's gaps of these glasses can miss those of real films by about 2 eV either way. Silica's is 9.9 eV against a measured 8.9 (Afanas'ev and Stesmans, 2000)."], "quench_ps": 14.1, "partly_crystallised": false, "density_g_cm3": 4.179, "optical_permittivity_zz": 2.975, "gap_ev": {"r2scan": 4.154, "hse06": 5.563, "dielectric_dependent_pbe0": 7.183, "dielectric_dependent_pbe0_with_vibrations": 6.843}, "cations": {"Al": {"anions_around": 4.371, "median_bond_angstrom": 1.791}, "Ta": {"anions_around": 5.778, "median_bond_angstrom": 1.96}}, "largest_force_left_ev_angstrom": 0.031, "structure_from_learned_potential": {"lattice_angstrom": [[11.459, 0.0, 0.0], [0.0, 11.459, 0.0], [0.0, 0.0, 11.459]], "sites_fractional": [["O", 0.1064, 0.9038, 0.5624], ["O", 0.8663, 0.8404, 0.6984], ["O", 0.7149, 0.7497, 0.8744], ["O", 0.2942, 0.9016, 0.406], ["Al", 0.1577, 0.1914, 0.2419], ["Al", 0.539, 0.9621, 0.6233], ["Al", 0.4618, 0.2217, 0.723], ["Al", 0.0537, 0.3581, 0.4125], ["O", 0.265, 0.2902, 0.2114], ["O", 0.0391, 0.8107, 0.8698], ["O", 0.8683, 0.6491, 0.2441], ["Al", 0.9479, 0.3284, 0.771], ["Ta", 0.8737, 0.8257, 0.872], ["O", 0.3124, 0.2149, 0.7734], ["Al", 0.7034, 0.3167, 0.8159], ["Al", 0.8013, 0.7446, 0.1428], ["Al", 0.5558, 0.174, 0.4694], ["O", 0.2605, 0.6663, 0.543], ["O", 0.4408, 0.7294, 0.8247], ["Al", 0.3193, 0.9403, 0.254], ["O", 0.4959, 0.2319, 0.1241], ["Al", 0.0784, 0.2316, 0.9299], ["O", 0.2562, 0.5117, 0.116], ["Al", 0.5845, 0.5863, 0.0913], ["O", 0.6367, 0.5173, 0.2318], ["O", 0.4268, 0.3144, 0.5876], ["Al", 0.2242, 0.4917, 0.968], ["O", 0.211, 0.3457, 0.4235], ["O", 0.715, 0.2224, 0.9335], ["O", 0.5147, 0.1122, 0.613], ["O", 0.2403, 0.9959, 0.729], ["O", 0.0831, 0.452, 0.2753], ["O", 0.0655, 0.1632, 0.1139], ["Al", 0.2715, 0.0768, 0.8532], ["O", 0.5007, 0.5374, 0.675], ["O", 0.2164, 0.0495, 0.2261], ["O", 0.1066, 0.592, 0.9249], ["O", 0.5227, 0.8149, 0.0055], ["O", 0.8271, 0.9744, 0.921], ["Al", 0.7897, 0.5044, 0.2387], ["Al", 0.3097, 0.6523, 0.1567], ["Al", 0.7413, 0.5888, 0.9132], ["O", 0.5739, 0.5658, 0.9341], ["Ta", 0.7788, 0.01, 0.4156], ["O", 0.0282, 0.2285, 0.3191], ["O", 0.061, 0.7291, 0.4138], ["O", 0.6455, 0.7096, 0.6121], ["O", 0.2553, 0.5984, 0.3156], ["Al", 0.8177, 0.319, 0.0183], ["O", 0.8722, 0.4922, 0.3743], ["Al", 0.5422, 0.6244, 0.5537], ["Al", 0.9342, 0.1576, 0.2095], ["Ta", 0.4646, 0.108, 0.0221], ["O", 0.9134, 0.7869, 0.0455], ["O", 0.0807, 0.2579, 0.7641], ["O", 0.7608, 0.4336, 0.9001], ["O", 0.4679, 0.6837, 0.4167], ["O", 0.3421, 0.4946, 0.8746], ["Al", 0.459, 0.5697, 0.8212], ["Al", 0.3236, 0.2641, 0.4862], ["O", 0.1331, 0.9005, 0.0706], ["Ta", 0.0902, 0.7538, 0.0236], ["O", 0.4469, 0.9749, 0.172], ["Al", 0.5753, 0.804, 0.8555], ["O", 0.0586, 0.5133, 0.4836], ["O", 0.8327, 0.1738, 0.099], ["O", 0.3009, 0.1291, 0.0267], ["O", 0.4631, 0.6269, 0.1745], ["O", 0.8358, 0.4021, 0.1422], ["Al", 0.2167, 0.3378, 0.7764], ["O", 0.6134, 0.9045, 0.7463], ["O", 0.4934, 0.1521, 0.8712], ["O", 0.4063, 0.8985, 0.5925], ["Al", 0.4171, 0.2828, 0.2429], ["Al", 0.3755, 0.8114, 0.9432], ["O", 0.4333, 0.2128, 0.3802], ["O", 0.5597, 0.4986, 0.4642], ["Al", 0.7544, 0.0885, 0.9967], ["O", 0.1277, 0.0863, 0.9167], ["O", 0.9308, 0.3307, 0.5183], ["O", 0.201, 0.4541, 0.6835], ["O", 0.4086, 0.4297, 0.2879], ["O", 0.0806, 0.6725, 0.1721], ["Al", 0.5768, 0.9008, 0.1243], ["Al", 0.5105, 0.5402, 0.3206], ["O", 0.6656, 0.932, 0.536], ["Ta", 0.2591, 0.9756, 0.574], ["Al", 0.1577, 0.5647, 0.5962], ["Al", 0.167, 0.05, 0.0656], ["Al", 0.5684, 0.402, 0.5945], ["O", 0.2709, 0.7259, 0.0164], ["O", 0.8748, 0.6596, 0.5487], ["O", 0.6553, 0.28, 0.5165], ["Ta", 0.3108, 0.7299, 0.4051], ["Al", 0.0145, 0.5968, 0.7979], ["O", 0.7334, 0.4588, 0.6058], ["O", 0.3645, 0.9603, 0.9183], ["Al", 0.7197, 0.8326, 0.6403], ["O", 0.3052, 0.7883, 0.2334], ["O", 0.1798, 0.3488, 0.9338], ["O", 0.8746, 0.0402, 0.2861], ["O", 0.6375, 0.0839, 0.3757], ["O", 0.8827, 0.641, 0.8598], ["Al", 0.2467, 0.4416, 0.2628], ["Ta", 0.8771, 0.499, 0.5531], ["O", 0.6948, 0.838, 0.1925], ["O", 0.733, 0.6282, 0.0668], ["O", 0.0666, 0.6724, 0.6707], ["Ta", 0.9851, 0.7938, 0.5542], ["O", 0.8161, 0.2677, 0.718], ["O", 0.576, 0.3273, 0.7394], ["Al", 0.8007, 0.2543, 0.5642], ["Ta", 0.0184, 0.602, 0.3142], ["O", 0.9421, 0.3009, 0.9265], ["O", 0.8351, 0.113, 0.5209], ["O", 0.8729, 0.8735, 0.4679], ["O", 0.2611, 0.1271, 0.5202], ["O", 0.9552, 0.4737, 0.7143], ["O", 0.6217, 0.0258, 0.0435]]}, "structure_after_r2scan": {"lattice_angstrom": [[11.409, 0.017, 0.115], [0.017, 11.707, 0.202], [0.115, 0.202, 11.229]], "sites_fractional": [["O", 0.1013, 0.8965, 0.5439], ["O", 0.8628, 0.8346, 0.6969], ["O", 0.7109, 0.7564, 0.8923], ["O", 0.3053, 0.8911, 0.4091], ["Al", 0.1686, 0.1828, 0.2541], ["Al", 0.5356, 0.9713, 0.6208], ["Al", 0.4665, 0.2175, 0.7249], ["Al", 0.0572, 0.3576, 0.4179], ["O", 0.2699, 0.2873, 0.2181], ["O", 0.0357, 0.8072, 0.8653], ["O", 0.862, 0.6399, 0.2469], ["Al", 0.9513, 0.3293, 0.7792], ["Ta", 0.8669, 0.8281, 0.871], ["O", 0.3133, 0.2086, 0.77], ["Al", 0.7024, 0.3192, 0.8237], ["Al", 0.7958, 0.7313, 0.1393], ["Al", 0.5712, 0.1888, 0.4683], ["O", 0.2602, 0.6624, 0.5473], ["O", 0.4481, 0.7308, 0.8171], ["Al", 0.3214, 0.9335, 0.2541], ["O", 0.4997, 0.2463, 0.1142], ["Al", 0.083, 0.236, 0.9485], ["O", 0.2546, 0.5119, 0.1178], ["Al", 0.5855, 0.5765, 0.0922], ["O", 0.6323, 0.5056, 0.2324], ["O", 0.4314, 0.3145, 0.5871], ["Al", 0.222, 0.4923, 0.968], ["O", 0.2165, 0.357, 0.4277], ["O", 0.7155, 0.2225, 0.9443], ["O", 0.5272, 0.12, 0.6113], ["O", 0.1812, 0.0357, 0.6946], ["O", 0.0796, 0.4513, 0.2774], ["O", 0.078, 0.1687, 0.1195], ["Al", 0.2475, 0.0699, 0.8263], ["O", 0.5046, 0.5381, 0.6758], ["O", 0.2138, 0.0395, 0.234], ["O", 0.1017, 0.5891, 0.9275], ["O", 0.505, 0.8476, 0.9869], ["O", 0.8286, 0.9764, 0.9184], ["Al", 0.7866, 0.4955, 0.2425], ["Al", 0.3081, 0.651, 0.1528], ["Al", 0.7413, 0.5845, 0.9133], ["O", 0.5773, 0.5676, 0.9327], ["Ta", 0.7835, 0.0187, 0.4198], ["O", 0.037, 0.228, 0.3282], ["O", 0.0552, 0.7269, 0.4087], ["O", 0.6477, 0.7153, 0.5966], ["O", 0.2542, 0.5966, 0.3157], ["Al", 0.8177, 0.3151, 0.0277], ["O", 0.8665, 0.4854, 0.3817], ["Al", 0.5493, 0.6224, 0.55], ["Al", 0.9441, 0.1621, 0.2162], ["Ta", 0.4774, 0.1144, 0.03], ["O", 0.9098, 0.7809, 0.0449], ["O", 0.0826, 0.2589, 0.7705], ["O", 0.7599, 0.4309, 0.9077], ["O", 0.4673, 0.6772, 0.4135], ["O", 0.3448, 0.5081, 0.8807], ["Al", 0.4627, 0.5758, 0.8212], ["Al", 0.332, 0.2699, 0.4802], ["O", 0.1251, 0.8998, 0.0724], ["Ta", 0.0895, 0.7571, 0.0213], ["O", 0.4533, 0.974, 0.1805], ["Al", 0.5767, 0.8109, 0.8487], ["O", 0.0577, 0.5128, 0.4862], ["O", 0.8439, 0.1667, 0.1025], ["O", 0.3168, 0.1004, 0.0364], ["O", 0.4633, 0.6264, 0.1699], ["O", 0.8337, 0.3857, 0.1583], ["Al", 0.2179, 0.3318, 0.7762], ["O", 0.6199, 0.9032, 0.7316], ["O", 0.4997, 0.1388, 0.8689], ["O", 0.3885, 0.9341, 0.6143], ["Al", 0.4234, 0.2924, 0.2386], ["Al", 0.3633, 0.8146, 0.9209], ["O", 0.4502, 0.225, 0.3776], ["O", 0.5645, 0.498, 0.4646], ["Al", 0.7632, 0.0878, 0.0009], ["O", 0.129, 0.0946, 0.9252], ["O", 0.9363, 0.3297, 0.5283], ["O", 0.2061, 0.4521, 0.6866], ["O", 0.4069, 0.4322, 0.2882], ["O", 0.0777, 0.6692, 0.1719], ["Al", 0.5729, 0.8974, 0.118], ["Al", 0.5075, 0.5391, 0.3219], ["O", 0.6475, 0.9384, 0.5139], ["Ta", 0.2452, 0.9889, 0.5572], ["Al", 0.1565, 0.5605, 0.5983], ["Al", 0.1713, 0.0441, 0.07], ["Al", 0.5714, 0.4044, 0.6004], ["O", 0.2675, 0.7267, 0.0107], ["O", 0.8757, 0.6529, 0.5451], ["O", 0.6688, 0.2883, 0.523], ["Ta", 0.3094, 0.7232, 0.4029], ["Al", 0.0095, 0.5961, 0.8026], ["O", 0.7294, 0.4659, 0.6218], ["O", 0.3124, 0.9421, 0.8711], ["Al", 0.7258, 0.8367, 0.6081], ["O", 0.303, 0.7862, 0.2286], ["O", 0.1887, 0.3482, 0.9372], ["O", 0.8941, 0.0398, 0.296], ["O", 0.6616, 0.1129, 0.3687], ["O", 0.8748, 0.6429, 0.8536], ["Al", 0.2449, 0.4402, 0.2676], ["Ta", 0.8742, 0.496, 0.5598], ["O", 0.6824, 0.8178, 0.1807], ["O", 0.7376, 0.611, 0.0699], ["O", 0.0638, 0.6706, 0.6696], ["Ta", 0.984, 0.786, 0.5541], ["O", 0.8195, 0.2702, 0.7284], ["O", 0.5741, 0.3257, 0.7473], ["Al", 0.8098, 0.2479, 0.5737], ["Ta", 0.0132, 0.5978, 0.316], ["O", 0.9474, 0.3068, 0.9382], ["O", 0.8379, 0.1072, 0.5371], ["O", 0.8501, 0.8663, 0.4829], ["O", 0.262, 0.1321, 0.4797], ["O", 0.9578, 0.4732, 0.7209], ["O", 0.6302, 0.0284, 0.0557]]}, "run_times": ["r²SCAN and HSE06 on the channel's crystal in our DFT code (8 atoms): 44 s on 16 vCPUs (Intel Xeon).", "melt and quench of the insulator on the channel with PET-MAD, 10 runs (239 atoms): 634 to 2,091 s each on 16 vCPUs (AMD EPYC, Intel Xeon).", "r²SCAN relaxation of the stack in our DFT code, 10 runs (239 atoms): 152 to 1,148 s each on 16 vCPUs (AMD EPYC, Intel Xeon).", "melt, quench and vibrations of the glass with PET-MAD, on its energy's gradient, 6 runs (119 atoms): 4,141 to 4,448 s each on 4 vCPUs (AMD EPYC).", "r²SCAN relaxation of the glass in our DFT code, 6 runs (119 atoms): 109 to 292 s each on 16 vCPUs (AMD EPYC).", "levels of the glass in our DFT code, once with HSE06 and twice with dielectric-dependent PBE0, 6 runs (119 atoms): 168 to 453 s each on 16 vCPUs (AMD EPYC, Intel Xeon)."]}